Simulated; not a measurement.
{"material": "amorphous Ga₂₆Ge₂₀Se₅₄", "nominal_atomic_percent": {"Ga": 26.0, "Ge": 20.0, "Se": 54.0}, "how_its_cells_were_made": "A learned potential (a NEP) cooled 6 melts of about 100 atoms (starting temperature 1200 K) at 0.7 K/ps, under 0.3 GPa, and another, PET-MAD, annealed them. VASP, in r²SCAN+rVV10 without spin, then relaxed each glass's atoms and volume at 0 K. The melts were cooled under a load, which was chosen to bring six trial glasses near their measured densities. So fast a quench leaves more disorder than a real glass has, and the composition may really crystallise or unmix.", "cell": "Number 6 of 6. One cell's values scatter about the glass's.", "atoms_in_the_cell": {"Ga": 26, "Ge": 20, "Se": 54}, "structure": {"method": "A learned potential's quench, last relaxed in r²SCAN+rVV10 by our DFT code.", "cubic_cell_side_angstrom": 13.79, "positions_angstrom": {"Ga": [[4.22, 10.94, 8.94], [3.36, 12.48, 5.83], [3.46, 8.62, 6.07], [9.75, 9.97, 7.52], [1.47, 11.86, 13.58], [1.1, 1.59, 12.46], [3.89, 8.16, 11.48], [9.87, 13.48, 5.92], [8.96, 2.13, 12.83], [4.07, 1.1, 8.5], [0.07, 9.66, 7.73], [0.17, 7.23, 5.6], [1.67, 0.91, 8.54], [4.75, 6.42, 0.29], [6.9, 3.35, 10.08], [4.13, 13.21, 2.44], [11.32, 5.07, 3.96], [1.74, 6.89, 9.02], [8.78, 3.77, 5.54], [8.55, 6.06, 12.83], [11.83, 4.55, 11.98], [3.43, 3.92, 10.87], [7.97, 8.84, 0.79], [7.66, 13.27, 9.17], [9.48, 2.03, 2.94], [3.62, 5.76, 3.98]], "Ge": [[12.74, 2.44, 6.0], [7.0, 7.93, 8.89], [12.18, 10.16, 1.41], [8.6, 12.15, 1.72], [11.81, 0.46, 0.52], [11.71, 7.57, 0.74], [11.43, 12.36, 9.91], [5.27, 3.23, 2.28], [10.45, 1.83, 9.5], [10.19, 6.8, 9.68], [10.35, 12.54, 3.67], [9.39, 6.42, 7.3], [10.54, 0.57, 11.65], [0.79, 11.83, 11.15], [3.07, 2.22, 4.96], [0.18, 6.06, 2.46], [1.11, 5.76, 12.64], [5.91, 10.47, 3.49], [5.12, 10.39, 0.96], [1.75, 10.86, 9.1]], "Se": [[3.91, 12.36, 0.08], [3.66, 6.85, 7.67], [12.15, 10.98, 3.71], [13.31, 7.23, 7.98], [2.61, 11.89, 3.67], [4.74, 5.88, 11.7], [6.94, 10.48, 13.24], [4.81, 3.48, 8.88], [8.15, 1.89, 8.56], [7.07, 6.5, 0.93], [11.36, 4.04, 9.67], [0.78, 2.88, 7.48], [4.82, 10.62, 6.63], [8.3, 1.48, 5.04], [10.93, 11.92, 0.27], [1.2, 9.4, 5.49], [6.35, 12.92, 3.25], [4.76, 0.65, 6.15], [8.25, 1.15, 1.14], [8.28, 12.02, 7.13], [1.29, 4.82, 10.23], [9.07, 4.47, 3.21], [6.72, 2.81, 12.31], [3.4, 2.09, 12.36], [9.27, 8.3, 5.88], [12.51, 10.62, 11.22], [8.94, 12.54, 11.05], [7.4, 5.17, 6.83], [13.66, 3.53, 13.19], [5.58, 9.48, 10.38], [11.52, 0.77, 7.48], [3.65, 8.56, 0.12], [0.22, 0.4, 10.49], [12.78, 3.93, 2.55], [1.68, 8.53, 10.8], [1.34, 5.35, 4.72], [4.97, 3.91, 4.79], [0.73, 9.93, 0.91], [10.04, 4.3, 13.57], [11.6, 0.84, 3.12], [11.01, 4.57, 6.36], [0.58, 0.18, 0.61], [11.89, 11.02, 7.38], [9.06, 9.16, 9.69], [12.17, 7.34, 3.94], [8.34, 9.7, 2.94], [1.33, 12.67, 7.22], [3.32, 1.66, 2.42], [12.68, 6.84, 12.12], [3.44, 4.94, 1.61], [9.77, 8.2, 13.08], [4.52, 7.9, 4.05], [5.27, 13.13, 9.77], [7.9, 5.88, 10.44]]}}, "density": {"method": "The volume that VASP's r²SCAN+rVV10 gave after the learned potential's quench.", "known_error": "It was about 4% under the measured density in 32 chalcogenide glasses and films.", "g_per_cm3": 4.77}, "thermal_conductivity": {"method": "Calculated by the harmonic theory of Allen and Feldman, in r²SCAN+rVV10 without spin, by our plane-wave PAW DFT code. That relaxed the cell's atoms again at its volume, to 0.003 eV/Å, and found its force constants by perturbation theory, at 420 eV and Γ. They were interpolated to 4×4×4 wavevectors, with the long-ranged forces of the Born charges. A mode's diffusivity sums its couplings to the others by the heat flux, and we gave that sum's delta function a Gaussian's standard deviation of 0.47 meV, which is four spacings of the lower half of the modes. The modes have Bose–Einstein statistics, and the structure is frozen at every temperature. Anharmonicity, the long free paths of sound waves, any electrons' heat and a film's interfaces are left out.", "known_error": "It usually reads low, and it failed its check on changes. For about 35 chalcogenide glasses and films at room temperature, it gave a median of about 0.75 of the measured value, and 0.6 to 1.15 for eight in ten. Most bulk selenides read about 0.7, as did Ge₂Sb₂Te₅, the best-measured film, while one laboratory's films and two Te-rich glasses mostly read high. It followed the changes among bulk Ge–Ga–Se glasses, but among like tellurides it did worse than assuming none. Other temperatures are unchecked, and many such glasses soften or crystallise below 600 K.", "at_300_k_w_per_m_k": 0.23, "along_x_y_and_z_at_300_k_w_per_m_k": [0.211, 0.26, 0.219], "by_temperature_w_per_m_k": {"100 K": 0.198, "150 K": 0.216, "200 K": 0.224, "250 K": 0.228, "300 K": 0.23, "400 K": 0.232, "500 K": 0.233, "600 K": 0.234}}, "dielectric_response": {"method": "Perturbation theory in r²SCAN+rVV10 by our DFT code, on one shifted k-point, with the ions' part from the harmonic modes at Γ. One soft mode can dominate that part in a cell.", "known_error": "These weren't checked against measurements, and defect levels in a quenched cell's gap can inflate them. In 99 chalcogenide cells the electronic constant was a median 6% above that of a method in VASP, and the static one 9%. In this cell, the program warned that the k-points may be too few for this response.", "electronic_dielectric_constant": 8.43, "static_dielectric_constant": 14.5, "mean_born_charges_e": {"Ga": 2.46, "Ge": 1.92, "Se": -1.89}}, "run_times": ["r²SCAN+rVV10 relaxation, perturbation theory with a field and Allen–Feldman sums in our DFT code (100 atoms): 3,306 s on 16 vCPUs (AMD EPYC)."]}